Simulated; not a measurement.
{"formula": "LaYZn2As2O2", "space_group": "P4mm", "property": "point defect", "of": {"defect": "Al on Zn's site"}, "method": {"name": "HSE06 supercell at one k-point, with the atoms held where r²SCAN left them after a search in PBEsol, and corrected for its size", "program": "VASP 6.6.1, with our DFT code for the band gap and the permittivities, and pydefect 0.10.1 for the correction"}, "notes": ["Charges from +1 to −1 were calculated, in a supercell of 64 atoms whose images lie 11.4 Å apart. There, at one mean-value k-point, away from Γ, VASP relaxed eleven defect structures with PBEsol, and then, with r²SCAN, the best at each charge that the defect held. A relaxation stops, often at its first step in the second functional, once it is predicted to gain under 4 meV more in the first or 8 meV in the second, and that gain is counted. One that runs out of steps may have up to 50 meV left. The size correction (after Kumagai and Oba) uses a static permittivity of 19 to 28 by axis.", "Only the nearest neighbours are listed, so longer bonds may be left out.", "A shallow level's depth isn't the hybrid's own, since the model takes its mass and permittivity from the study in r²SCAN.", "The remaining notes are on the crystal's structure and ground state.", "The gap in r²SCAN is typically 20 to 30% too narrow, by our tests."], "caution": "Some of these results are doubtful; see the notes after them.", "structure": {"cell": {"a": 4.014, "c": 9.005}, "sites": [["La", "1a", 0, 0, 0], ["Y", "1b", 0.5, 0.5, 0.2555], ["Zn", "2c", 0.5, 0, 0.6294], ["As", "1a", 0, 0, 0.456], ["As", "1b", 0.5, 0.5, 0.8042], ["O", "2c", 0.5, 0, 0.1415]], "relaxed_in": "r²SCAN", "starting_structure": "a calculated one from the Open Quantum Materials Database"}, "values": {"host_band_gap_eV": 1.57, "stable_charges": [1, 0], "transition_levels": [{"charges": "+1/0", "above_valence_band_eV": 1.57, "below_conduction_band_eV": 0.0, "kind": "shallow donor"}]}, "ground_state": {"method": "r²SCAN", "program": "our DFT code", "energy_above_hull_meV_per_atom": 10, "magnetic_order": "none"}, "notes_on_the_results": {"notes": ["VASP then ran HSE06 on three of the defect's structures and on the perfect cell, with the atoms held. Those are the states that were stable in r²SCAN or might become so, and the hybrid hasn't tested any other charge. The valence-band top is the perfect cell's highest level, moved by r²SCAN's step from its k-point to the true top, and the gap of 1.6 eV is HSE06's by our DFT code.", "As the Fermi level rises through the gap, the defect's charge goes from +1 to 0. (+1/0) is shallow: no deeper state of its electron was found, and a hydrogen-like model with a calculated band mass of 0.27 free-electron masses binds it by under 0.01 eV. No negative state was found to be stable in the gap (though the crossing (+1/−1) lies only 0.25 eV inside the conduction band).", "Counting from the valence-band top, the study from r²SCAN's energies, in the same gap, has (+1/0) shallow, under 0.01 eV from the conduction-band bottom by a hydrogen-like model.", "At a charge of +1, it has 4 As at 2.48 Å and 4 Zn at 2.90 Å, where Zn had 4 As at 2.55 Å and 4 Zn at 2.84 Å.", "In HSE06 some of the charge is in a band at a charge of 0, so that state is left out.", "At a charge of −1 the extra electrons spread widely from each of the search's usual starting structures that settled in PBEsol, whose conduction band lies too low. So four distorted starting structures were relaxed again at a k-point where that band lies 0.29 eV higher. The lowest structure that kept those electrons localised was relaxed in r²SCAN at the usual k-point, and kept them there too.", "These further numbers aren't settled. A state at a charge of 0 isn't counted, since some of the charge is in a band. If it is counted, then by HSE06's own states, at +1, 0 and −1, (+1/0) lies 0.11 eV inside the conduction band. The energy of so spread an electron depends on the cell. At its one k-point, the perfect crystal's lowest empty level lies 0.41 eV above the conduction-band bottom, and the electron gains up to 0.11 eV by exchange with itself."], "on_the_method": {"known_error": "Twenty donors' levels were 0.13 eV from measured ones on average, but the eight deeper than 0.1 eV were 0.3 off and the worst 1.2."}}, "run_times": {"this_property": ["Our DFT code, r²SCAN single point (8 atoms, 64 k-points): 22 s on 4 vCPUs (Intel Xeon).", "Our DFT code, HSE06 single point with band energies (8 atoms, 147 k-points, bands at 1 k-point): 1.8 min on 16 vCPUs (Intel Xeon).", "Our DFT code, r²SCAN single point with band energies (8 atoms, 128 k-points, bands at 4 k-points): 14 s on 4 vCPUs (Intel Xeon).", "Our DFT code, r²SCAN DFPT Γ-point phonons, permittivity and Born charges with their ground state (8 atoms, 144 k-points, 486-point k-mesh for the density and further k-points of its own for the field's response): 90 s on 16 vCPUs (Intel Xeon).", "pydefect, finite-size charge corrections, 13 runs: 1 to 4 s each on 4 vCPUs, summing to 33 s.", "Its runs, timed or not, include those on the perfect crystal, and the semilocal search for the defect's structures."]}}